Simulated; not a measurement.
{"formula": "MgTi2", "space_group": "I4/mmm", "property": "orbital make-up of the electronic states", "method": {"name": "r²SCAN, with Löwdin's projections of the states", "program": "our DFT code", "known_error": "In our tests on 61 crystals, our DFT code and VASP agreed within 0.05 eV on a centre and 1 point on a share nine times in ten, but another choice of orbitals often changes a share by 10 to 60% of itself, and typically moves a centre by 0.1 eV, or by 0.3 for an early metal's d and 0.7 for a metal's p."}, "notes": ["Our DFT code projects the states on free atoms' orbitals, made orthogonal by Löwdin's method, and our own script averages over energy, so counts and shares are approximate.", "A shell's centre is the mean energy of the middle 80% of its filled states, over all its element's atoms, and its marks are the means around their 10% and 90% points. Its count includes its share of the bonds, so a formally empty shell has one too.", "Energies are from the Fermi level, and states are counted down to −17 eV. A shell may have gaps between its marks, so its centre is a mean and needn't be a level. Weight in a distant band can pull a mark far out, and the centre too.", "Densities of states are of both spins, and are converged to about 5%, except beside narrow peaks and in dips. Those at the Fermi level are averaged over about 0.1 eV, so beside a steep edge they take in its tail.", "The rest of the states lies in shells that aren't named, such as most elements' outer s, or in no orbital, as between the atoms. Most metals' empty p shells aren't projected on, so their neighbours' counts and shares take in part of that weight."], "caution": "The crystal's structure or ground state is in some doubt; see the notes after the results.", "values": {"filled_shells": {"Ti 3d": {"electrons_per_atom": 3.0, "centre_eV": -1.4, "lower_mark_eV": -2.5, "upper_mark_eV": -0.6}}, "states_at_the_fermi_level_per_eV_per_atom": 0.48, "mean_states_per_eV_per_atom_in_ranges_from_the_fermi_level": {"−1.5 to 0 eV": 1.02, "−0.3 to 0 eV": 0.23, "0 to 0.3 eV": 0.88, "0 to 1.5 eV": 1.43}, "shares_at_the_fermi_level_percent": {"Ti 3d": 82, "the rest": 18}, "states_at_the_fermi_level_per_eV_per_atom_of_its_element": {"Ti 3d": 0.59}}, "structure": {"cell": {"a": 2.842, "c": 13.979}, "sites": [["Mg", "2a", 0, 0, 0], ["Ti", "4e", 0, 0, 0.3195]], "relaxed_in": "r²SCAN", "starting_structure": "a calculated one from the Open Quantum Materials Database"}, "ground_state": {"method": "r²SCAN", "program": "our DFT code", "energy_above_hull_meV_per_atom": 32, "magnetic_order": "none"}, "notes_on_the_results": {"notes": ["Within 1.5 eV of the Fermi level the density of states, per eV and atom and averaged over about 0.1 eV, is highest (2.29) at +1.30 eV. Within 1.5 eV of the Fermi level it is lowest (0.18) at −0.15 eV.", "The remaining notes are on the crystal's structure and ground state.", "The crystal's relaxation began in space group Fmmm with 3 atoms in the primitive cell, and ended within 0.03 Å of the higher symmetry of space group I4/mmm.", "Learned potentials relaxed some other structures of this formula and put them higher, and DFT didn't calculate them, so one may still be lower."]}, "run_times": {"this_property": ["Our DFT code, r²SCAN single point with density of states (3 atoms, 13×13×13 k-mesh, 23×23×23 k-mesh for the density of states): 24 s on 4 vCPUs (AMD EPYC)."]}}